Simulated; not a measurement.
{"formula": "RbTbSe2", "space_group": "R-3m", "property": "lattice thermal conductivity", "of": {"temperature_K": 300}, "method": {"name": "the phonons' Boltzmann equation with three-phonon, four-phonon and isotope scattering, and wave-like tunnelling between branches, on forces from r²SCAN+rVV10", "program": "Our DFT code, phono3py 4.13 and FourPhonon 1.3, with our own scripts for the force constants", "known_error": "In our test of r²SCAN near 300 K on 44 crystals that are bonded in three dimensions, it lay typically 13% above single crystals' measured values and 50% above polycrystals', and one in ten was off by a factor of 2."}, "notes": ["The conductivity is a mean over directions, for the perfect lattice as it is at 0 K, whether or not that survives to this temperature.", "The force constants were fitted to the forces in 108 randomly displaced supercells, with Born charges found by perturbation theory in our DFT code with r²SCAN.", "The strongest bonds set the cubic forces' share, which says little of a loosely held atom.", "The carriers' medians are weighted by the heat that each mode carries, and that of the free path needn't be the product of the other two. These medians follow whichever modes still carry the heat, so more scattering can raise them.", "Branches are counted from the lowest at each wavevector.", "The phonons' mesh has 3,969 wavevectors, and a listed mode's share of the heat is that of all its equivalent wavevectors together. The modes nearest Γ also stand for the longer waves that the mesh misses, so their shares, and those of the lowest frequencies, depend on the mesh.", "Tunnelling between branches is in the conductivity, and is left out of the shares of the heat and of the medians.", "The grains' walls are taken to scatter every phonon. The values by axis within one grain include tunnelling.", "The 4f levels of Tb, which scatter phonons and hold heat in a real crystal, are left out.", "Wavevectors q are in the reciprocal axes of the conventional cell.", "Our tests of these vibrations against measurement had no crystal with a partly filled 4f shell in the core.", "The remaining notes are on the crystal's structure and ground state.", "Tb is calculated as trivalent, with its 4f electrons held in the core, so their moment and levels are left out. Its PAW file is pslibrary's, regenerated with an added f projector that was set by agreement with VASP.", "The gap in r²SCAN+rVV10 is usually too narrow, but the 4f levels that are left out, above all Pr's and Tb's, can really lie inside a wide gap, and make the real one narrower still."], "caution": "Some of these results are doubtful; see the notes after them.", "structure": {"cell": {"a": 4.207, "c": 23.691}, "sites": [["Rb", "3a", 0, 0, 0], ["Tb", "3b", 0, 0, 0.5], ["Se", "6c", 0, 0, 0.2327]], "relaxed_in": "r²SCAN+rVV10", "starting_structure": "a measured one from the Crystallography Open Database"}, "values": {"conductivity_W_per_m_K": 3.4, "conductivity_by_axis_W_per_m_K": {"a": 3.9, "b": 3.9, "c": 2.3}, "isotopically_pure_conductivity_W_per_m_K": 3.4, "conductivity_in_100_nm_grains_W_per_m_K": 2.6, "conductivity_by_axis_within_one_100_nm_grain_W_per_m_K": {"a": 3.1, "b": 3.1, "c": 1.6}, "frequency_below_which_heat_is_carried_in_100_nm_grains_cm-1": {"50%": 58, "90%": 130}, "percent_of_heat_by_the_lowest_three_branches_in_100_nm_grains": 72, "lattice_thermal_diffusivity_mm2_per_s": 2.6, "isochoric_heat_capacity_MJ_per_m3_K": 1.33, "heat_carriers": {"median_free_path_nm": 18, "median_speed_km_per_s": 1.7, "median_lifetime_ps": 10, "percent_of_heat_capacity_that_carries_half_the_heat": 4.9}, "frequency_below_which_heat_is_carried_cm-1": {"50%": 53, "90%": 106}, "percent_of_heat_by_frequency_cm-1": {"0 to 20": 15, "20 to 40": 17, "40 to 60": 29, "60 to 80": 20, "80 to 100": 8, "100 to 120": 4, "120 to 140": 1, "140 to 160": 3, "over 160": 4}, "percent_of_heat_by_branch": {"1": 30, "2": 27, "3": 21, "4": 4, "5": 8, "6": 4, "7 to 12": 8}, "modes_that_carry_the_most_heat": [{"branch": 1, "at": "q = (0, 1/21, 1/3)", "equivalent_wavevectors": 6, "frequency_cm-1": 14, "speed_km_per_s": 2.2, "lifetime_ps": 160, "percent_of_heat": 2.0}, {"branch": 2, "at": "q = (1/21, 0, 1/3)", "equivalent_wavevectors": 6, "frequency_cm-1": 14, "speed_km_per_s": 2.3, "lifetime_ps": 140, "percent_of_heat": 1.9}, {"branch": 3, "at": "q = (1/21, 0, 0)", "equivalent_wavevectors": 6, "frequency_cm-1": 17, "speed_km_per_s": 3.9, "lifetime_ps": 40, "percent_of_heat": 1.7}, {"branch": 3, "at": "q = (0, 0, 1/3)", "equivalent_wavevectors": 2, "frequency_cm-1": 17, "speed_km_per_s": 3.6, "lifetime_ps": 110, "percent_of_heat": 1.5}, {"branch": 2, "at": "q = (1/21, 0, 0)", "equivalent_wavevectors": 6, "frequency_cm-1": 10, "speed_km_per_s": 2.4, "lifetime_ps": 89, "percent_of_heat": 1.4}, {"branch": 1, "at": "q = (1/21, 0, 1/3)", "equivalent_wavevectors": 6, "frequency_cm-1": 12, "speed_km_per_s": 1.8, "lifetime_ps": 140, "percent_of_heat": 1.1}, {"branch": 3, "at": "q = (2/21, 1/21, 0)", "equivalent_wavevectors": 12, "frequency_cm-1": 43, "speed_km_per_s": 3.6, "lifetime_ps": 18, "percent_of_heat": 0.9}, {"branch": 3, "at": "q = (0, 1/21, 1/3)", "equivalent_wavevectors": 6, "frequency_cm-1": 22, "speed_km_per_s": 3.4, "lifetime_ps": 26, "percent_of_heat": 0.8}], "heat_capacity_weighted_anharmonic_linewidth_percent_of_frequency": 1.2, "cubic_forces_at_classical_thermal_displacements_percent_of_harmonic": 21, "four_phonon_percent_of_heat_carrying_phonons_scattering": 9, "tunnelling_percent_of_conductivity": 2}, "ground_state": {"method": "r²SCAN+rVV10", "program": "our DFT code", "energy_above_hull_meV_per_atom": 0, "magnetic_order_without_4f_moments": "none"}, "repeats": [{"of": "the phonons' Boltzmann equation", "report": ["Lattice thermal conductivity at 300 K: 3.38 W/(m K), as a mean over directions. phono3py solved the phonons' Boltzmann equation with three-phonon and isotope scattering, and FourPhonon's rates of four-phonon scattering. The force constants were fitted to the forces of VASP's r²SCAN+rVV10 in 108 randomly displaced supercells, with Born charges found by perturbation theory in our DFT code with r²SCAN. VASP repeated the displaced supercells, on our DFT code's structure, and its restoring forces differ by 0.4%. The whole fit was made again, to its forces alone.", "It is 3.90 in the plane of a and b, and 2.33 along c.", "The heat capacity is 1.33 MJ/(m³ K). In displacements as large as classical thermal motion's, the cubic forces are 21% of the harmonic ones. The strongest bonds set that figure, which says little of a loosely held atom. Over all the modes, most of which carry little heat, the phonons' widths are on average 1.2% of their frequencies. Four-phonon collisions make 9% of the scattering of those that carry the heat.", "Half of the heat is carried by phonons below 53 cm⁻¹, and nine tenths below 106, in a spectrum that reaches 202. Half is carried by free paths of over 18 nm, in modes that hold 4.9% of the heat capacity. Half is carried by phonons that are faster than 1.7 km/s, and half by those that live longer than 10 ps. These medians follow whichever modes still carry the heat, so more scattering can raise them.", "It would be 12% higher without four-phonon scattering, 1% higher with one isotope of each element, and 3% lower by relaxation times, which treat every collision as resisting the flow. Tunnelling between modes gives 2% of it, or 0.07 W/(m K), which is left out of the shares of the heat above. Our own correction for the longest sound waves, which phono3py's mesh samples poorly, gives 5% of it. In grains of 100 nm, whose walls scatter every phonon, it is 2.60 W/(m K), or 77% as much.", "The 4f levels of Tb, which scatter phonons in a real crystal, are left out.", "The f projector that our DFT code uses for Tb was set by agreement with VASP, so the two codes aren't wholly independent here.", "Any Born charges are our DFT code's, and the same programs solved the Boltzmann equation for both."], "run_times": {"this_calculation": ["phono3py and FourPhonon, phonon Boltzmann transport with three-phonon scattering and randomly sampled four-phonon processes, after a fit of force constants to given forces (4 atoms, 3,969 three-phonon q-points): 3.4 min on 16 vCPUs (AMD EPYC)."]}}], "notes_on_the_results": {"notes": ["The conductivity would be 12% higher without four-phonon scattering, and 3% lower in the relaxation-time approximation.", "Our own correction for the longest sound waves, which phono3py's mesh samples poorly, gives 5% of the conductivity.", "By the fitted force constants, the lowest optical mode at Γ is 72 cm⁻¹, moving the atoms mostly perpendicular to c, with 75% of its kinetic energy on Rb and 23% on Tb; and the lowest mode of the waves that double the cell, at q = (0, 0, 3/2), is 35 cm⁻¹, moving the atoms mostly perpendicular to c, with 59% of its kinetic energy on Tb and 41% on Se. Under 40 cm⁻¹ the fit can be off by tens of cm⁻¹, and can hide a weak instability. A mode can be low because its atoms are heavy, so these shares needn't show which atom is held most loosely.", "A separate calculation of its harmonic spectrum, by frozen waves, found no imaginary mode at its own wavevectors."]}, "run_times": {"this_property": ["Our DFT code, r²SCAN+rVV10 single point, 56 runs: from 9 s (32 atoms, 6 k-points) to 22 s (32 atoms, 18 k-points) on 16 vCPUs (AMD EPYC), summing to 11 min.", "Our DFT code, r²SCAN+rVV10 single point, 56 runs: from 10 s (16 atoms, 2×2×2 k-mesh) to 23 s (24 atoms, 2×2×2 k-mesh) on 4 vCPUs (AMD EPYC), summing to 17 min.", "Our DFT code, r²SCAN DFPT permittivity and Born charges with their ground state (4 atoms, 196 k-points, 256-point k-mesh for the field's response in a reduced basis, 672-point k-mesh for the sum of the electric susceptibility): 2.4 min on 4 vCPUs (AMD EPYC).", "phono3py and FourPhonon, phonon Boltzmann transport with three-phonon scattering and randomly sampled four-phonon processes, after a fit of force constants to given forces (4 atoms, 3,969 three-phonon q-points): 5.6 min on 16 vCPUs (AMD EPYC)."]}}